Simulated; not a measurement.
{"formula": "Rb4CuF7", "space_group": "C2/m", "property": "effective masses", "method": {"name": "r²SCAN without spin–orbit coupling or phonons, as the bare bands' conductivity masses, averaged over each edge's carriers at 300 K", "program": "The DFT code and BoltzTraP2 26.3.1"}, "notes": ["A carrier's mass is the harmonic mean over directions.", "The distance to the next band is the least at one k-point, among the states within 0.1 eV of the edge.", "The moments are held in their order, which a real crystal may have lost at 300 K. Another order, even of nearly the same energy, can halve or double a heavy mass.", "Values are capped at 50 mₑ. A heavier mass is only rough, and the interpolation's noise can make it far too light.", "The remaining notes are on the crystal's structure and ground state.", "r²SCAN can choose the wrong magnetic order, or give one to a crystal that really has none."], "caution": "Some of these results are doubtful; see the notes after them.", "structure": {"cell": {"a": 14.638, "b": 4.005, "c": 9.47, "beta": 122.41}, "sites": [["Rb", "4i", 0.2808, 0, 0.6831], ["Rb", "4i", 0.4363, 0, 0.2536], ["Cu", "2a", 0, 0, 0], ["F", "2b", 0, 0.5, 0], ["F", "4i", 0.0615, 0, 0.23], ["F", "4i", 0.1379, 0, 0.03], ["F", "4i", 0.3634, 0, 0.4617]], "relaxed_in": "r²SCAN", "starting_structure": "a calculated one from the Alexandria database"}, "values": {"electron_mass_mₑ": 3.4, "electron_masses_by_direction_mₑ": {"along b": 1.1, "at 3° from a": "over 50", "at 3° from the normal to the ab plane": "over 50"}, "electron_density_of_states_mass_mₑ": 8.3, "effective_density_of_conduction_states_at_300_K_per_cm3": 6e+20, "distance_to_the_next_conduction_band_of_its_spin_eV": 1.06, "hole_mass_mₑ": "over 50", "hole_masses_by_direction_mₑ": {"along b": "over 50", "at 4° from a": "over 50", "at 4° from the normal to the ab plane": "over 50"}, "hole_density_of_states_mass_mₑ": 43, "effective_density_of_valence_states_at_300_K_per_cm3": 7.1e+21, "distance_to_the_next_valence_band_of_its_spin_eV": 0.0}, "ground_state": {"method": "r²SCAN", "program": "dft", "energy_above_hull_meV_per_atom": 62, "magnetic_order": "antiferromagnetic"}, "notes_on_the_results": {"notes": ["Electrons: 1.13 mₑ along b, 240 at 3° from a and 1600 at 3° from the normal to the ab plane, with a harmonic mean of 3.38. Their density-of-states mass, with all bands and valleys, is 8.28 mₑ. At the edge's own wavevector, the next band of its spin lies 1.17 eV higher. Among the states within 0.1 eV of the edge, that vertical distance falls to about 1.06 eV.", "Holes: 50 mₑ along b, 130 at 4° from a and 570 at 4° from the normal to the ab plane, with a harmonic mean of 100. Their density-of-states mass, with all bands and valleys, is 42.9 mₑ. At the edge's own wavevector, the next band of its spin lies 0.02 eV lower. Among the states within 0.1 eV of the edge, that vertical distance falls to zero.", "The gap of these bands, 0.57 eV, is well under HSE06's, 2.27, but HSE06 can overstate the gaps of such compounds, so either may be the nearer.", "The real crystal may be a metal, without these band edges.", "The magnetic cell is twice as large as the crystal's primitive cell. That folds the bands, so the next band can be the same one, brought from another wavevector.", "A check of the slopes at some points suggests that the interpolation makes the holes about 10% too heavy.", "The remaining notes are on the crystal's structure and ground state.", "Without a U, the gap in r²SCAN of a compound with moments on an open d shell can be several times too narrow."], "on_the_method": {"known_error": "We have no test on magnets or on bands as narrow as its electrons' and holes', whose masses depend strongly on the functional, and whose real carriers often hop as small polarons."}}, "run_times": {"this_property": ["r²SCAN single point with band energies, 6 runs (24 atoms, 96 k-points, spin-polarised): from 33 s (bands at 62 k-points) to 1.7 min (bands at 320 k-points) on 16 vCPUs, summing to 6.6 min.", "BoltzTraP2, band interpolation and Boltzmann transport (24 atoms, 26 bands, 585 irreducible k-points): 11 s on 4 vCPUs (AMD EPYC).", "Together these used 1.8 vCPU-hours."]}}